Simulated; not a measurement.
{"series": "Monolayers with SiH on the site of an anion", "what_changes": "the host", "about": "These values are gathered from the members' own records, and the series may have further members that aren't given here. A pair of members is compared in the methods that have both. The methods disagree on it if two put it in opposite orders, each by more than any stated margin, and it's otherwise too close to tell if one is within that margin. Signs are counted likewise. A percentage is null where the mean size is within the margin. Agreement between methods doesn't show that they're right.", "quantities": [{"quantity": "the neutral defect's formation energy, with every element from its own phase, in eV", "methods_and_checks": ["Plane-wave DFT, of single defects or pairs in free-standing monolayers, in cells of 72 to 252 sites at Γ, with no spin–orbit coupling. Each charge's lowest shape and spin was searched for, and charged cells are corrected to a lone defect. HSE06, r²SCAN+rVV10 and rev-vdW-DF2 are relaxed on their own lattices. The screened hybrid, whose exact exchange follows the sheet's screening, is a single point on HSE06's structure. X_Y is X on a site of Y, v a vacancy, ad an adatom and i an interstitial. The levels missed their lab check, by about 15% of the gap against 12 that were measured on substrates, and ordered those no better than chance. HSE06's type of doping was right in 24 of 26 cases. No formation energy was checked against a measurement."], "members": [{"member": "SiH_S in MoS₂", "HSE06": 2.5, "r²SCAN+rVV10": 2.55, "rev-vdW-DF2": 2.46}, {"member": "SiH_S in WS₂", "HSE06": 2.82, "r²SCAN+rVV10": 2.81, "rev-vdW-DF2": 2.69}, {"member": "SiH_Se in WSe₂", "HSE06": 2.22, "r²SCAN+rVV10": 2.14, "rev-vdW-DF2": 2.0}, {"member": "SiH_Se in MoSe₂", "HSE06": 2.04, "r²SCAN+rVV10": 2.05, "rev-vdW-DF2": 1.91}, {"member": "SiH_Te in MoTe₂", "HSE06": 1.18, "r²SCAN+rVV10": 1.15, "rev-vdW-DF2": 1.08}, {"member": "SiH_N in h-BN", "note": "The defect bends or strains the whole cell, so its energies depend on the cell's size, and a substrate would change them.", "HSE06": 6.39, "r²SCAN+rVV10": 6.52, "rev-vdW-DF2": 6.21}], "agreement": {"margin": 0.1, "all methods": {"on_each_member's_sign": {"agree": 6, "disagree": 0}, "on_each_pair's_order": {"agree": 14, "disagree": 0, "too_close_to_tell": 1}}, "r²SCAN+rVV10 against HSE06": {"on_each_member's_sign": {"agree": 6, "disagree": 0}, "on_each_pair's_order": {"agree": 14, "disagree": 0, "too_close_to_tell": 1}, "mean_difference": 0.0117, "mean_absolute_difference_as_percent_of_the_mean_size": 1.8, "mean_absolute_difference_in_changes_between_members_as_percent_of_their_mean_size": 4.6}, "rev-vdW-DF2 against HSE06": {"on_each_member's_sign": {"agree": 6, "disagree": 0}, "on_each_pair's_order": {"agree": 14, "disagree": 0, "too_close_to_tell": 1}, "mean_difference": -0.133, "mean_absolute_difference_as_percent_of_the_mean_size": 4.7, "mean_absolute_difference_in_changes_between_members_as_percent_of_their_mean_size": 4.0}}}, {"quantity": "the (+1/0) level, in eV above the middle of each method's own gap", "methods_and_checks": ["Plane-wave DFT, of single defects or pairs in free-standing monolayers, in cells of 72 to 252 sites at Γ, with no spin–orbit coupling. Each charge's lowest shape and spin was searched for, and charged cells are corrected to a lone defect. HSE06, r²SCAN+rVV10 and rev-vdW-DF2 are relaxed on their own lattices. The screened hybrid, whose exact exchange follows the sheet's screening, is a single point on HSE06's structure. X_Y is X on a site of Y, v a vacancy, ad an adatom and i an interstitial. The levels missed their lab check, by about 15% of the gap against 12 that were measured on substrates, and ordered those no better than chance. HSE06's type of doping was right in 24 of 26 cases. No formation energy was checked against a measurement."], "members": [{"member": "SiH_S in MoS₂", "note": "HSE06's gap is 2.22 eV.", "HSE06": -1.23, "screened hybrid": -1.18, "r²SCAN+rVV10": -1.16, "rev-vdW-DF2": -1.11}, {"member": "SiH_S in WS₂", "note": "HSE06's gap is 2.36 eV. The defect overlaps its images, so this value depends on the cell's size. In r²SCAN+rVV10 it moves by -0.14 eV from Γ to the zone's boundary.", "HSE06": -1.38, "screened hybrid": -1.35, "r²SCAN+rVV10": -1.24, "rev-vdW-DF2": -1.17}, {"member": "SiH_Se in WSe₂", "note": "HSE06's gap is 2.08 eV. The defect overlaps its images, so this value depends on the cell's size. In r²SCAN+rVV10 it moves by -0.18 eV from Γ to the zone's boundary.", "HSE06": -1.24, "screened hybrid": -1.2, "r²SCAN+rVV10": -1.09, "rev-vdW-DF2": -1.04}, {"member": "SiH_Se in MoSe₂", "note": "HSE06's gap is 1.98 eV.", "HSE06": -1.17, "screened hybrid": -1.11, "r²SCAN+rVV10": -1.03, "rev-vdW-DF2": -1.0}, {"member": "SiH_Te in MoTe₂", "note": "HSE06's gap is 1.57 eV.", "HSE06": -0.88, "screened hybrid": -0.83, "r²SCAN+rVV10": -0.8, "rev-vdW-DF2": -0.75}, {"member": "SiH_N in h-BN", "note": "HSE06's gap is 5.67 eV.", "HSE06": -2.87, "screened hybrid": -2.68, "r²SCAN+rVV10": -2.99, "rev-vdW-DF2": -2.73}], "agreement": {"margin": 0.1, "all methods": {"on_each_member's_sign": {"agree": 6, "disagree": 0}, "on_each_pair's_order": {"agree": 11, "disagree": 0, "too_close_to_tell": 4}}, "screened hybrid against HSE06": {"on_each_member's_sign": {"agree": 6, "disagree": 0}, "on_each_pair's_order": {"agree": 12, "disagree": 0, "too_close_to_tell": 3}, "mean_difference": 0.07, "mean_absolute_difference_as_percent_of_the_mean_size": 4.8, "mean_absolute_difference_in_changes_between_members_as_percent_of_their_mean_size": 8.1}, "r²SCAN+rVV10 against HSE06": {"on_each_member's_sign": {"agree": 6, "disagree": 0}, "on_each_pair's_order": {"agree": 11, "disagree": 0, "too_close_to_tell": 4}, "mean_difference": 0.0767, "mean_absolute_difference_as_percent_of_the_mean_size": 8.0, "mean_absolute_difference_in_changes_between_members_as_percent_of_their_mean_size": 15.3}, "rev-vdW-DF2 against HSE06": {"on_each_member's_sign": {"agree": 6, "disagree": 0}, "on_each_pair's_order": {"agree": 11, "disagree": 0, "too_close_to_tell": 4}, "mean_difference": 0.162, "mean_absolute_difference_as_percent_of_the_mean_size": 11.1, "mean_absolute_difference_in_changes_between_members_as_percent_of_their_mean_size": 6.5}}}, {"quantity": "the (0/-1) level, in eV above the middle of each method's own gap", "methods_and_checks": ["Plane-wave DFT, of single defects or pairs in free-standing monolayers, in cells of 72 to 252 sites at Γ, with no spin–orbit coupling. Each charge's lowest shape and spin was searched for, and charged cells are corrected to a lone defect. HSE06, r²SCAN+rVV10 and rev-vdW-DF2 are relaxed on their own lattices. The screened hybrid, whose exact exchange follows the sheet's screening, is a single point on HSE06's structure. X_Y is X on a site of Y, v a vacancy, ad an adatom and i an interstitial. The levels missed their lab check, by about 15% of the gap against 12 that were measured on substrates, and ordered those no better than chance. HSE06's type of doping was right in 24 of 26 cases. No formation energy was checked against a measurement."], "members": [{"member": "SiH_S in MoS₂", "note": "HSE06's gap is 2.22 eV.", "HSE06": -0.25, "screened hybrid": -0.2, "r²SCAN+rVV10": -0.21, "rev-vdW-DF2": -0.2}, {"member": "SiH_S in WS₂", "note": "HSE06's gap is 2.36 eV.", "HSE06": -0.36, "screened hybrid": -0.32, "r²SCAN+rVV10": -0.29, "rev-vdW-DF2": -0.27}, {"member": "SiH_Se in WSe₂", "note": "HSE06's gap is 2.08 eV. In r²SCAN+rVV10 with spin–orbit coupling a carrier spreads over the cell, unlike in HSE06.", "HSE06": -0.4, "screened hybrid": -0.36, "r²SCAN+rVV10": -0.32, "rev-vdW-DF2": -0.29}, {"member": "SiH_Se in MoSe₂", "note": "HSE06's gap is 1.98 eV.", "HSE06": -0.32, "screened hybrid": -0.26, "r²SCAN+rVV10": -0.25, "rev-vdW-DF2": -0.24}, {"member": "SiH_Te in MoTe₂", "note": "HSE06's gap is 1.57 eV.", "HSE06": -0.26, "screened hybrid": -0.2, "r²SCAN+rVV10": -0.2, "rev-vdW-DF2": -0.18}, {"member": "SiH_N in h-BN", "note": "HSE06's gap is 5.67 eV.", "HSE06": 2.3, "screened hybrid": 2.53, "r²SCAN+rVV10": 1.88, "rev-vdW-DF2": 1.99}], "agreement": {"margin": 0.1, "all methods": {"on_each_member's_sign": {"agree": 6, "disagree": 0}, "on_each_pair's_order": {"agree": 6, "disagree": 0, "too_close_to_tell": 9}}, "screened hybrid against HSE06": {"on_each_member's_sign": {"agree": 6, "disagree": 0}, "on_each_pair's_order": {"agree": 8, "disagree": 0, "too_close_to_tell": 7}, "mean_difference": 0.08, "mean_absolute_difference_as_percent_of_the_mean_size": 12.3, "mean_absolute_difference_in_changes_between_members_as_percent_of_their_mean_size": 7.3}, "r²SCAN+rVV10 against HSE06": {"on_each_member's_sign": {"agree": 6, "disagree": 0}, "on_each_pair's_order": {"agree": 7, "disagree": 0, "too_close_to_tell": 8}, "mean_difference": -0.0167, "mean_absolute_difference_as_percent_of_the_mean_size": 19.0, "mean_absolute_difference_in_changes_between_members_as_percent_of_their_mean_size": 18.7}, "rev-vdW-DF2 against HSE06": {"on_each_member's_sign": {"agree": 6, "disagree": 0}, "on_each_pair's_order": {"agree": 6, "disagree": 0, "too_close_to_tell": 9}, "mean_difference": 0.0167, "mean_absolute_difference_as_percent_of_the_mean_size": 18.5, "mean_absolute_difference_in_changes_between_members_as_percent_of_their_mean_size": 16.0}}}]}